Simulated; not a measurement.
{"material": "amorphous In₁₆P₁₂Te₇₂", "family": "selector and phase-change alloys", "design": {"base": "Te", "second": "In", "second_percent": 16, "third": "P", "third_percent": 12, "fourth": null, "fourth_percent": 0}, "nominal_atomic_percent": {"In": 16.0, "P": 12.0, "Te": 72.0}, "method": "One cell of this glass, which learned potentials quenched from the melt and DFT then relaxed. One cell's values scatter about the glass's. The melts were cooled under a load, which was chosen to bring six trial glasses near their measured densities. So fast a quench leaves more disorder than a real glass has, and the composition may really crystallise or unmix. VASP then calculated the cells in r²SCAN+rVV10 at one k-point, without spin. A cell counts as relaxed if no force is over 0.15 eV/Å. A learned potential proposes how the ions follow a strain or a field, and directions in which it slides are pinned. That can leave one cell's modulus a fifth too high. The moduli are Voigt's averages, an upper bound. Neighbours are counted within 0.4 Å of the sum of their covalent radii but not across four-membered rings, and their means are over the atoms. The mean bond length averages each kind of bond's median. The formation energy is from the elements' crystals and molecules, whose runs had their own cutoff and k-meshes, with no correction. The electrons' responses are plain r²SCAN's. The spectrum is of independent electrons on a finer mesh, with the empty bands raised by HSE06's shift. Tauc's line is fitted where α is 100,000 to 400,000 per cm. The index is at 1550 nm, from that spectrum alone. The index leaves out the defects' absorption, below the Tauc gap or under 0.25 eV in r²SCAN. A nearly gapless cell's index can be a fifth from the others'.", "check_against_measurements": {"summary": "Against measurements on chalcogenide films and glasses, this method's mean error, and its root-mean-square error in a change, were: density 3% low and 4% (32 cases, and 1 with no value); Young's modulus 14% low and 20% (32 cases); index 7% high and 11% (18 cases); dielectric constant κ 4% high and 24% (8 cases, and 2 with no value); Tauc gap 22% low and 29% (27 cases). Over amorphous materials of all sorts, they were 1% high and 2% for 50 bond lengths, and 1% high and 13% for 53 coordination numbers. Between like materials the Tauc gap did no better than predicting no change. There were too few cases to judge dielectric constant κ. No formation energy or thermal conductivity was compared.", "properties": {"density": {"bar": "met", "least_change_taken_as_resolved": "10%"}, "Young's modulus": {"bar": "missed, with an error in a change of 20%, against a bar of 13% and 44% for predicting no change", "least_change_taken_as_resolved": "22%"}, "refractive index": {"bar": "missed, with an error in a change of 11%, against a bar of 3.5% and 22% for predicting no change", "least_change_taken_as_resolved": "13%"}, "mean bond length": {"bar": "missed, with an error in a change of 2.7% among films, against a bar of 2% and 22% for predicting no change", "least_change_taken_as_resolved": "4%"}, "mean coordination number": {"bar": "missed, with an error in a change of 13% (15% among films), against a bar of 10% and 69% for predicting no change", "least_change_taken_as_resolved": "17%"}}, "failed": {"Tauc gap, between like materials": "an error in a change of 29%, against a bar of 9% and 24% for predicting no change"}}, "atoms_in_the_cell": {"In": 16, "P": 12, "Te": 72}, "density_g_per_cm3": 5.508, "youngs_modulus_gpa": 22.488, "mean_coordination": 2.88, "mean_bond_length_angstrom": 2.787, "formation_energy_ev_per_atom": -0.036, "refractive_index": 4.81, "tauc_gap_ev": 0.562, "bulk_modulus_gpa": 17.294, "shear_modulus_gpa": 8.762, "hse06_gap_between_levels_at_gamma_ev": 0.294, "failures": ["It gave no response to a field. Its gap in r²SCAN is under 0.25 eV, which is too narrow for a finite field."], "structure_from_the_learned_potential": {"cubic_cell_side_angstrom": 14.872, "positions_angstrom": {"In": [[11.715, 8.813, 8.508], [9.961, 7.576, 0.434], [2.512, 9.518, 9.55], [1.908, 6.041, 8.563], [10.941, 1.079, 10.294], [11.487, 7.028, 11.988], [9.641, 2.246, 6.598], [5.677, 12.181, 9.635], [6.055, 7.294, 10.175], [13.412, 8.854, 0.344], [1.346, 13.163, 0.99], [11.823, 10.812, 3.455], [2.635, 3.099, 13.79], [3.208, 12.912, 6.878], [2.433, 6.639, 12.485], [12.661, 14.529, 5.196]], "P": [[4.427, 0.375, 0.7], [4.155, 1.628, 3.794], [6.068, 13.035, 3.013], [6.347, 14.82, 1.694], [10.492, 10.94, 7.403], [6.357, 1.432, 3.386], [9.103, 9.993, 5.972], [3.874, 13.287, 3.286], [9.373, 11.288, 4.237], [6.509, 14.468, 4.75], [4.287, 14.639, 5.041], [4.146, 3.213, 5.355]], "Te": [[8.128, 13.011, 10.795], [0.099, 3.129, 10.72], [13.908, 2.208, 1.212], [5.251, 7.955, 1.729], [0.661, 7.631, 10.588], [12.857, 0.496, 13.936], [14.092, 8.739, 6.922], [6.055, 4.011, 7.793], [1.629, 3.427, 5.141], [4.84, 8.254, 12.627], [4.912, 5.234, 3.972], [1.364, 13.639, 10.078], [10.439, 4.407, 3.424], [4.148, 7.751, 8.054], [7.92, 4.202, 5.672], [2.811, 3.501, 9.323], [8.845, 10.132, 11.92], [14.665, 6.042, 6.764], [8.152, 9.87, 2.623], [3.946, 14.534, 9.216], [10.001, 13.504, 1.087], [12.387, 6.266, 14.571], [7.643, 9.556, 9.47], [10.928, 10.231, 0.429], [8.458, 5.947, 2.149], [6.969, 10.67, 14.042], [4.574, 14.308, 13.198], [9.808, 14.634, 5.28], [13.022, 2.49, 4.37], [1.247, 1.179, 12.252], [8.402, 1.562, 13.043], [5.972, 9.176, 4.175], [1.522, 1.069, 1.487], [1.038, 11.465, 8.206], [12.904, 0.528, 8.295], [14.368, 12.584, 13.855], [2.785, 9.142, 0.832], [4.877, 2.854, 0.544], [10.135, 6.651, 7.656], [14.044, 8.826, 3.14], [8.498, 1.352, 9.008], [5.94, 1.424, 11.806], [0.524, 9.939, 13.628], [9.75, 1.121, 2.326], [12.244, 3.014, 11.976], [13.818, 5.935, 3.13], [0.835, 5.195, 14.255], [1.599, 5.98, 2.331], [10.206, 7.867, 5.187], [13.145, 12.849, 9.896], [0.476, 11.828, 3.378], [3.8, 11.745, 0.454], [12.587, 11.632, 6.224], [8.288, 4.118, 14.623], [5.461, 5.791, 14.179], [8.714, 7.296, 12.743], [12.784, 13.347, 2.542], [4.139, 4.542, 11.675], [1.171, 1.608, 7.117], [0.831, 14.283, 5.444], [12.269, 3.175, 7.024], [5.665, 11.506, 6.928], [9.279, 13.372, 8.095], [3.907, 10.897, 11.499], [7.733, 13.326, 14.135], [2.896, 6.886, 4.769], [11.957, 5.127, 10.035], [3.088, 11.126, 4.329], [11.389, 13.651, 11.889], [10.694, 2.758, 0.247], [7.561, 4.958, 9.938], [12.139, 9.59, 11.139]]}}, "structure_relaxed_by_dft": {"cubic_cell_side_angstrom": 15.089, "positions_angstrom": {"In": [[12.033, 8.98, 8.699], [10.014, 7.732, 0.243], [2.691, 9.606, 9.589], [2.014, 6.084, 8.71], [11.158, 1.086, 10.341], [11.691, 7.17, 12.133], [9.785, 2.178, 6.784], [5.803, 12.271, 9.622], [6.203, 7.361, 10.243], [13.548, 8.921, 0.425], [1.265, 13.314, 0.96], [11.865, 10.734, 3.61], [2.532, 3.082, 13.892], [3.237, 13.199, 6.871], [2.656, 6.742, 12.658], [12.9, 14.61, 5.427]], "P": [[4.426, 0.414, 0.563], [4.108, 1.82, 3.787], [6.147, 13.464, 2.979], [6.34, 0.132, 1.603], [10.67, 11.069, 7.548], [6.284, 1.652, 3.238], [9.218, 10.119, 6.187], [3.925, 13.687, 3.261], [9.406, 11.374, 4.425], [6.549, 14.949, 4.656], [4.341, 15.042, 5.011], [4.378, 3.331, 5.403]], "Te": [[8.098, 13.18, 11.035], [15.082, 3.199, 10.878], [13.992, 1.837, 1.25], [5.261, 8.04, 1.625], [0.873, 7.74, 10.759], [12.754, 0.264, 14.306], [14.337, 8.83, 7.0], [6.215, 3.969, 7.913], [1.932, 3.884, 5.591], [5.082, 8.35, 12.752], [5.089, 5.393, 4.048], [1.559, 13.73, 10.336], [10.587, 4.583, 3.293], [4.291, 7.754, 8.094], [8.059, 4.147, 5.8], [2.751, 3.514, 9.575], [8.849, 10.448, 11.983], [14.903, 6.11, 7.021], [8.116, 9.952, 2.839], [4.037, 14.686, 9.325], [10.077, 13.584, 1.32], [12.468, 6.358, 14.771], [7.798, 9.659, 9.54], [11.101, 10.344, 0.542], [8.525, 6.221, 2.137], [7.178, 10.9, 14.425], [4.937, 14.648, 13.302], [9.993, 14.685, 5.567], [13.027, 2.39, 4.427], [1.085, 1.177, 12.389], [8.867, 1.604, 13.383], [5.756, 9.182, 4.085], [1.529, 1.02, 1.364], [1.168, 11.659, 8.385], [13.194, 0.458, 8.432], [14.308, 12.822, 14.184], [2.53, 9.493, 0.624], [4.8, 2.908, 0.464], [10.416, 6.803, 7.854], [14.327, 8.916, 3.175], [8.629, 1.242, 9.178], [6.383, 1.651, 12.21], [0.404, 10.019, 13.806], [9.672, 0.82, 2.719], [12.31, 3.051, 12.098], [14.213, 6.033, 3.047], [0.883, 5.348, 14.353], [1.714, 6.107, 2.142], [10.424, 8.057, 5.378], [13.415, 13.047, 10.018], [0.432, 12.064, 3.406], [3.662, 12.012, 0.217], [12.779, 11.671, 6.338], [8.293, 4.193, 14.969], [5.625, 5.789, 14.366], [8.887, 7.475, 12.731], [12.905, 13.328, 2.762], [4.2, 4.48, 11.863], [1.366, 1.695, 7.197], [0.926, 14.665, 5.446], [12.45, 3.147, 7.05], [5.728, 11.811, 6.877], [9.468, 13.415, 8.216], [4.108, 10.945, 11.585], [7.837, 13.536, 14.528], [2.877, 6.904, 4.735], [12.114, 5.165, 10.199], [3.191, 11.5, 4.24], [11.509, 13.794, 11.869], [10.672, 2.967, 0.955], [7.669, 4.99, 10.07], [12.495, 9.726, 11.359]]}}, "run_times": ["melt and quench on a learned NEP in LAMMPS, and an anneal on PET-MAD-S 1.6, 6 runs (100 atoms): 1,036 to 1,091 s each on 4 vCPUs (AMD EPYC).", "r²SCAN+rVV10 relaxation in VASP, 6 runs (100 atoms): 732 to 1,940 s each on 16 vCPUs (AMD EPYC, Intel Xeon).", "r²SCAN response to a field in VASP, 3 runs (100 atoms): 2,922 to 8,655 s each on 16 vCPUs (AMD EPYC).", "r²SCAN+rVV10 force constants in VASP, 3 runs (100 atoms): 562 to 1,053 s each on 16 vCPUs (AMD EPYC).", "r²SCAN+rVV10 elastic constants in VASP, 6 runs (100 atoms): 881 to 2,042 s each on 16 vCPUs (AMD EPYC, Intel Xeon).", "HSE06 levels in VASP, 4 runs (100 atoms): 188 to 295 s each on 16 vCPUs (AMD EPYC, Intel Xeon).", "r²SCAN optical spectrum in VASP, 4 runs (100 atoms): 494 to 813 s each on 16 vCPUs (AMD EPYC, Intel Xeon).", "r²SCAN response to a field in VASP, with no result: 59 s on 16 vCPUs (AMD EPYC)."]}